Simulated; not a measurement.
{"material": "amorphous Si₄₃Ca₃₉Al₁₈ oxide", "family": "silicate glasses and oxynitrides", "design": {"base": "Si", "second": "Al", "second_percent": 18, "third": "Ca", "third_percent": 39, "fourth": null, "fourth_percent": 0, "nitrogen": 0}, "nominal_atomic_percent": {"Al": 7.14, "Ca": 15.48, "O": 60.32, "Si": 17.06}, "method": "One cell of this glass, which learned potentials quenched from the melt and DFT then relaxed. One cell's values scatter about the glass's. Springs kept the hot anions from pairing. So fast a quench leaves more disorder than a real glass has, and the composition may really crystallise or unmix. VASP then calculated the cells in r²SCAN+rVV10 at one k-point, without spin. A cell counts as relaxed if no force is over 0.15 eV/Å. A learned potential proposes how the ions follow a strain or a field, and directions in which it slides are pinned. That can leave one cell's modulus a fifth too high. The moduli are Voigt's averages, an upper bound. Neighbours are counted within 1.32 times the cation's usual distance to its three nearest anions, and their means are over the cations. The mean bond length averages each kind of bond's median. The formation energy is from the elements' crystals and molecules, whose runs had their own cutoff and k-meshes, with no correction. The electrons' responses are plain r²SCAN's. The spectrum is of independent electrons on a finer mesh, with the empty bands raised by HSE06's shift. Tauc's line is fitted where α is 30,000 to 200,000 per cm, and no gap is given where it ends well below the cells' lowest transitions. The index is at 633 nm, from ε∞ in a finite field, with that spectrum's dispersion.", "check_against_measurements": {"summary": "Against measurements on dense films and bulk glasses of oxides and oxynitrides, this method's mean error, and its root-mean-square error in a change, were: density 1% low and 5% (45 cases); Young's modulus 18% low and 21% (29 cases); index 1% high and 3% (34 cases); dielectric constant κ 3% low and 37% (76 cases); Tauc gap 13% low and 23% (31 cases, and 1 with no value). Over amorphous materials of all sorts, they were 1% high and 2% for 50 bond lengths, and 1% high and 13% for 53 coordination numbers. No formation energy or thermal conductivity was compared.", "properties": {"density": {"bar": "met", "least_change_taken_as_resolved": "12%"}, "Young's modulus": {"bar": "missed, with an error in a change of 21% (23% among films), against a bar of 11% and 64% for predicting no change", "least_change_taken_as_resolved": "26%"}, "refractive index": {"bar": "missed, with an error in a change of 4.1% among films, against a bar of 3.5% and 19% for predicting no change", "least_change_taken_as_resolved": "7%"}, "dielectric constant κ": {"bar": "missed, with an error in a change of 37% (45% among films), against a bar of 15% and 90% for predicting no change", "least_change_taken_as_resolved": "45%"}, "Tauc gap": {"bar": "missed, with an error in a change of 23%, against a bar of 9% and 39% for predicting no change", "least_change_taken_as_resolved": "26%"}, "mean bond length": {"bar": "missed, with an error in a change of 2.7% among films, against a bar of 2% and 22% for predicting no change", "least_change_taken_as_resolved": "4%"}, "mean coordination number": {"bar": "missed, with an error in a change of 13% (15% among films), against a bar of 10% and 69% for predicting no change", "least_change_taken_as_resolved": "17%"}}}, "atoms_in_the_cell": {"Al": 6, "Ca": 15, "O": 58, "Si": 17}, "density_g_per_cm3": 2.733, "youngs_modulus_gpa": 71.251, "mean_coordination": 4.842, "mean_bond_length_angstrom": 2.027, "formation_energy_ev_per_atom": -3.199, "bulk_modulus_gpa": 48.689, "shear_modulus_gpa": 28.362, "failures": [], "structure_from_the_learned_potential": {"cubic_cell_side_angstrom": 11.011, "positions_angstrom": {"Al": [[1.267, 5.851, 1.013], [2.697, 9.439, 8.247], [9.369, 1.426, 10.509], [3.842, 1.862, 3.804], [8.082, 10.604, 6.177], [7.118, 6.295, 7.779]], "Ca": [[4.217, 10.094, 0.264], [0.063, 5.022, 4.501], [5.372, 7.705, 4.684], [6.066, 2.829, 6.121], [9.012, 7.383, 3.359], [2.136, 9.914, 3.442], [8.84, 9.145, 9.331], [10.566, 3.048, 7.701], [2.926, 2.237, 1.064], [1.695, 6.487, 8.855], [6.262, 3.202, 10.527], [6.09, 4.818, 2.602], [10.493, 8.534, 6.469], [3.37, 1.806, 8.61], [8.665, 2.367, 3.437]], "O": [[1.857, 5.395, 2.621], [3.74, 3.358, 10.145], [10.853, 1.344, 9.545], [2.355, 0.831, 10.526], [9.532, 2.572, 0.788], [3.695, 2.12, 5.545], [5.517, 1.408, 3.622], [8.965, 5.967, 4.932], [2.697, 0.961, 2.95], [9.762, 4.283, 2.767], [4.332, 5.794, 3.861], [1.821, 3.061, 7.245], [7.018, 5.364, 9.357], [3.764, 3.464, 2.917], [5.058, 1.117, 0.913], [8.8, 6.84, 7.548], [8.053, 1.869, 9.43], [8.252, 4.913, 0.678], [4.43, 9.627, 8.14], [7.392, 0.358, 2.211], [8.965, 0.581, 4.866], [9.085, 6.796, 10.117], [4.099, 5.72, 8.928], [1.866, 8.578, 7.016], [0.731, 7.47, 0.603], [9.679, 3.607, 5.703], [7.455, 4.676, 6.872], [3.256, 8.35, 4.787], [5.572, 6.479, 6.778], [0.305, 10.092, 4.7], [0.87, 7.038, 5.165], [5.418, 9.004, 1.719], [11.002, 4.783, 0.531], [9.842, 10.595, 2.571], [2.533, 5.602, 10.867], [8.882, 9.131, 4.704], [4.205, 4.166, 6.803], [10.72, 5.126, 8.555], [6.492, 9.646, 6.345], [5.126, 5.02, 0.465], [6.697, 8.039, 8.499], [6.721, 10.572, 8.894], [2.352, 9.413, 1.287], [0.431, 9.954, 10.489], [2.511, 8.578, 9.817], [7.308, 3.848, 4.475], [1.786, 10.946, 8.309], [5.627, 2.005, 8.514], [7.425, 1.159, 6.879], [6.824, 2.812, 1.79], [2.28, 4.279, 4.877], [8.132, 8.865, 1.645], [8.896, 10.847, 0.084], [10.889, 7.754, 8.644], [6.814, 7.166, 0.311], [2.924, 6.371, 6.714], [6.818, 7.068, 2.949], [9.181, 10.062, 7.405]], "Si": [[3.111, 4.85, 3.51], [8.55, 10.436, 1.597], [6.976, 1.125, 8.431], [2.244, 7.602, 5.77], [6.655, 8.046, 1.658], [4.28, 5.721, 7.312], [9.683, 4.149, 1.171], [9.837, 10.377, 4.22], [3.935, 4.938, 10.423], [1.06, 0.266, 9.741], [9.891, 6.492, 8.682], [8.361, 4.591, 5.519], [6.035, 9.379, 7.897], [2.882, 3.405, 6.121], [1.475, 8.813, 0.103], [6.114, 1.401, 2.101], [7.733, 6.049, 10.619]]}}, "structure_relaxed_by_dft": {"cubic_cell_side_angstrom": 10.962, "positions_angstrom": {"Al": [[1.231, 5.829, 0.997], [2.663, 9.403, 8.233], [9.313, 1.456, 10.52], [3.839, 1.839, 3.811], [8.012, 10.66, 6.237], [7.091, 6.265, 7.71]], "Ca": [[4.2, 10.019, 0.315], [0.11, 4.972, 4.5], [5.383, 7.743, 4.559], [6.047, 2.83, 6.109], [9.066, 7.061, 3.136], [2.089, 9.917, 3.462], [8.883, 9.106, 9.293], [10.506, 3.006, 7.65], [2.891, 2.271, 1.094], [1.701, 6.47, 8.751], [6.174, 3.192, 10.537], [6.049, 4.768, 2.617], [10.368, 8.368, 6.342], [3.335, 1.808, 8.61], [8.665, 2.336, 3.417]], "O": [[1.837, 5.282, 2.574], [3.685, 3.389, 10.116], [10.77, 1.364, 9.521], [2.307, 0.861, 10.526], [9.496, 2.568, 0.88], [3.697, 2.096, 5.549], [5.494, 1.337, 3.618], [8.999, 5.923, 4.956], [2.647, 1.006, 2.951], [9.673, 4.423, 2.743], [4.29, 5.832, 3.818], [1.811, 3.054, 7.237], [6.935, 5.333, 9.28], [3.828, 3.453, 2.942], [5.019, 1.114, 0.907], [8.764, 6.817, 7.508], [7.972, 1.928, 9.496], [8.15, 4.879, 0.65], [4.401, 9.605, 8.147], [7.349, 0.3, 2.176], [8.774, 0.401, 4.777], [9.022, 6.738, 10.072], [4.093, 5.738, 8.878], [1.846, 8.505, 7.014], [0.669, 7.464, 0.699], [9.649, 3.504, 5.608], [7.465, 4.625, 6.846], [3.28, 8.401, 4.794], [5.581, 6.452, 6.685], [0.297, 10.145, 4.733], [0.927, 7.007, 5.068], [5.412, 8.959, 1.818], [10.91, 4.787, 0.473], [9.837, 10.597, 2.516], [2.503, 5.661, 10.797], [9.035, 8.821, 4.419], [4.206, 4.147, 6.79], [10.682, 5.092, 8.466], [6.453, 9.699, 6.335], [5.086, 5.032, 0.487], [6.668, 8.01, 8.439], [6.715, 10.555, 8.878], [2.334, 9.386, 1.316], [0.396, 9.921, 10.477], [2.465, 8.541, 9.805], [7.284, 3.821, 4.442], [1.757, 10.908, 8.302], [5.573, 2.017, 8.502], [7.488, 1.264, 6.944], [6.807, 2.773, 1.805], [2.298, 4.253, 4.862], [8.134, 8.787, 1.582], [8.852, 10.806, 0.057], [10.837, 7.719, 8.631], [6.727, 7.167, 0.26], [2.935, 6.34, 6.644], [6.835, 6.96, 2.888], [9.148, 9.964, 7.323]], "Si": [[3.11, 4.829, 3.49], [8.536, 10.363, 1.569], [6.942, 1.174, 8.467], [2.267, 7.594, 5.73], [6.646, 7.996, 1.65], [4.291, 5.715, 7.26], [9.601, 4.175, 1.156], [9.786, 10.225, 4.149], [3.903, 4.973, 10.377], [1.026, 0.284, 9.729], [9.844, 6.451, 8.647], [8.356, 4.544, 5.482], [6.006, 9.366, 7.885], [2.882, 3.384, 6.117], [1.437, 8.779, 0.146], [6.092, 1.356, 2.098], [7.635, 6.026, 10.543]]}}, "run_times": ["melt and quench on the learned potential PET-MAD-S 1.6 (with VASP's single points, to correct its pressure), 6 runs (96 to 103 atoms): 4,300 to 9,595 s each on 4 vCPUs (AMD EPYC, Intel Xeon).", "r²SCAN+rVV10 relaxation in VASP, 6 runs (96 to 103 atoms): 261 to 1,054 s each on 16 vCPUs (AMD EPYC, Intel Xeon).", "r²SCAN response to a field in VASP, 4 runs (96 to 103 atoms): 1,079 to 2,800 s each on 16 vCPUs (AMD EPYC, Intel Xeon).", "r²SCAN+rVV10 force constants in VASP, 4 runs (96 to 103 atoms): 420 to 845 s each on 16 vCPUs (AMD EPYC, Intel Xeon).", "r²SCAN+rVV10 elastic constants in VASP, 6 runs (96 to 103 atoms): 762 to 1,144 s each on 16 vCPUs (AMD EPYC, Intel Xeon).", "HSE06 levels in VASP, 4 runs (96 to 103 atoms): 206 to 269 s each on 16 vCPUs (AMD EPYC, Intel Xeon).", "r²SCAN optical spectrum in VASP, 4 runs (96 to 103 atoms): 555 to 1,009 s each on 16 vCPUs (AMD EPYC, Intel Xeon)."]}